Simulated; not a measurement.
{"formula": "Pt12Zn3Ga", "space_group": "P4/mmm", "property": "optical response and colour of a metal", "method": {"name": "r²SCAN", "program": "dft", "known_error": "In our tests on 21 metals, its reflectance near 633 nm missed the measured one by 4 percentage points in the median, but by 19 to 28 in copper, TiN and AuAl₂, and in an earlier test by 38 in VN."}, "notes": ["The spectrum is that of independent particles, without local fields or spin–orbit coupling. The free electrons' damping isn't calculated, but taken as 0.1 eV. The transitions between bands are smeared by 0.1 eV, and their lifetimes, which would smooth peaks and dips, are left out.", "A reflectance is a flat surface's at normal incidence, and the colour is that of its mirror reflection in daylight. They and ε are means over polarisations. The film is free-standing and has that mean ε, and the sunlight is AM1.5G. The sphere is far smaller than the wavelength, and a value for a range is a mean over photon energy. The dip is the lowest clear local minimum from 390 to 750 nm, and its place is only rough.", "The lowest plasmon is taken as the first energy at which ε₁ rises through zero with an ε₂ under 2, or under 5 if that zero is sharp."], "structure": {"cell": {"a": 3.9, "c": 15.584}, "sites": [["Pt", "1a", 0, 0, 0], ["Pt", "1b", 0, 0, 0.5], ["Pt", "2g", 0, 0, 0.25], ["Pt", "4i", 0, 0.5, 0.1249], ["Pt", "4i", 0, 0.5, 0.3748], ["Zn", "1c", 0.5, 0.5, 0], ["Zn", "2h", 0.5, 0.5, 0.2495], ["Ga", "1d", 0.5, 0.5, 0.5]], "relaxed_in": "r²SCAN", "starting_structure": "a calculated one from the Alexandria database"}, "values": {"unscreened_plasma_energy_of_free_electrons_eV": 5.15, "least_unscreened_plasma_energy_over_polarisations_eV": 4.48, "polarisation_of_plasmon_and_onset": "across c", "lowest_plasmon_eV": null, "interband_onset_eV": null, "reflectance_percent": {"450 nm": 62, "550 nm": 67, "633 nm": 59, "650 nm": 58}, "permittivity_at_633_nm": {"ε1": 2.0, "ε2": 30}, "dip_in_reflectance": {"wavelength_nm": 660, "reflectance_percent": 58}, "interband_ε2": {"0.5 eV": 61, "0.75 eV": 39, "1 eV": 36, "1.25 eV": 32, "1.5 eV": 29, "2 eV": 32, "3 eV": 14, "5 eV": 5.4}, "colour_CIELAB": {"L*": 85, "a*": -5, "b*": 2, "C*": 5}, "sunlight_absorbed_by_an_opaque_piece_percent": 34, "daylight_through_a_10_nm_film_percent": 14, "width_of_hyperbolic_range_eV": 0.0, "absorption_of_a_small_sphere_in_water_um2_per_um3": {"400 to 700 nm": 12, "700 to 1350 nm": 4.5}, "mean_interband_ε2_from_800_to_2500_nm": 36}, "ground_state": {"method": "r²SCAN", "program": "dft", "energy_above_hull_meV_per_atom": 8, "magnetic_order": "none"}, "notes_on_the_results": {"notes": ["The free electrons' plasma energy is 5.15 eV (5.4 across c and 4.5 along c). The plasmon is given for light polarised across c, where the crystal conducts best. That polarisation's ε₁ first rises through zero at 1.81 eV, but with an ε₂ of 27 that is too damped to count as a plasmon. That polarisation has no plasmon up to 24 eV.", "Up to 8 eV, the mean ε₂ of the transitions between bands has local peaks of 35 at 2.1 eV and 6.7 at 5.5 eV. For light polarised across c, the ε₂ of the transitions between bands is already over 1 at 0.3 eV, the lowest energy that is looked at, so no onset is given.", "Between 0.5 and 5 eV, a small sphere of it in water absorbs with its most prominent peak at 4.75 eV, where its cross-section for each volume is 87 μm² per μm³ and ε is −2.3 + 5.5i. The sphere's plasmon needs ε₁ near −3.5 and a small ε₂."]}, "run_times": {"this_property": ["r²SCAN single point with independent-particle optics (16 atoms, 256 k-points, 128-point k-mesh for the optics, 269 bands, k·p interpolation between the k-points): 9.7 min on 4 vCPUs (Intel Xeon)."]}}